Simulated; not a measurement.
{"formula": "Ag2CdGeS4", "space_group": "I-42m", "property": "Bader charges", "method": {"name": "r²SCAN, with Bader's analysis of the density", "program": "our DFT code", "known_error": "In our tests on over 100 crystals, our DFT code's and VASP's mean charges of an element differed by 0.01 e in the median, and by about 0.3 e at most, in perchlorates, where our DFT code's match a calculation with all the electrons."}, "notes": ["A Bader charge is not an oxidation state: in a salt it's usually smaller, and in an alloy it also counts how the atoms share the space.", "Our own script averages the atoms' charges, and gives any maximum of the density on a bond between two like atoms of a non-metal or metalloid to those atoms.", "The remaining notes are on the crystal's structure and ground state.", "r²SCAN puts Cu's and Ag's filled d levels too high, so such a compound's gap is typically 0.6 to 1.1 eV too narrow, and can close."], "values": {"mean_charges_e": {"Ag": 0.44, "Cd": 0.97, "Ge": 1.43, "S": -0.82}, "mean_basin_volumes_Å3": {"Ag": 22.2, "Cd": 20.6, "Ge": 13.2, "S": 26.4}}, "structure": {"cell": {"a": 5.607, "c": 11.712}, "sites": [["Ag", "4d", 0, 0.5, 0.25], ["Cd", "2a", 0, 0, 0], ["Ge", "2b", 0, 0, 0.5], ["S", "8i", 0.2248, 0.2248, 0.3848]], "relaxed_in": "r²SCAN", "starting_structure": "a calculated one from the Alexandria database"}, "ground_state": {"method": "r²SCAN", "program": "our DFT code", "energy_above_hull_meV_per_atom": 15, "magnetic_order": "none"}, "notes_on_the_results": {"notes": ["The remaining notes are on the crystal's structure and ground state.", "The crystal lies 15 meV per atom above another structure of this formula, one from the Materials Project in space group Pna2_1."]}, "run_times": {"this_property": ["Our DFT code, r²SCAN single point with Bader charges (8 atoms, 200 k-points): 19 s on 4 vCPUs (Intel Xeon)."]}}